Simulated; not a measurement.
{"formula": "Sc6GaBi2", "space_group": "P-62m", "property": "optical response and colour of a metal", "method": {"name": "r²SCAN", "program": "dft", "known_error": "In our tests on 21 metals, its reflectance near 633 nm missed the measured one by 4 percentage points in the median, but by 19 to 28 in copper, TiN and AuAl₂, and in an earlier test by 38 in VN."}, "notes": ["The spectrum is that of independent particles, without local fields or spin–orbit coupling. The free electrons' damping isn't calculated, but taken as 0.1 eV. The transitions between bands are smeared by 0.1 eV, and their lifetimes, which would smooth peaks and dips, are left out.", "A reflectance is a flat surface's at normal incidence, and the colour is that of its mirror reflection in daylight. They and ε are means over polarisations. The film is free-standing and has that mean ε, and the sunlight is AM1.5G. The sphere is far smaller than the wavelength, and a value for a range is a mean over photon energy. The dip is the lowest clear local minimum from 390 to 750 nm, and its place is only rough.", "These are the figures of the magnetic order that is given, and can change much with that order. The plasma energy and colour can be far off if the moments are false.", "The lowest plasmon is taken as the first energy at which ε₁ rises through zero with an ε₂ under 2, or under 5 if that zero is sharp. The strongest peak of energy loss can lie far higher. Over 8 eV ε₁ often grazes zero, so the plasmon can be many eV wide, and another zero could have counted. Its energy hasn't been tested against measurement.", "The remaining notes are on the crystal's structure and ground state.", "r²SCAN can give a metal moments that are too large, or that the real one lacks, and can choose the wrong order."], "values": {"unscreened_plasma_energy_of_free_electrons_eV": 1.54, "least_unscreened_plasma_energy_over_polarisations_eV": 1.21, "polarisation_of_plasmon_and_onset": "along c", "lowest_plasmon_eV": 14.02, "interband_onset_eV": null, "reflectance_percent": {"450 nm": 41, "550 nm": 41, "633 nm": 50, "650 nm": 50}, "permittivity_at_633_nm": {"ε1": 3.2, "ε2": 19}, "dip_in_reflectance": {"wavelength_nm": 500, "reflectance_percent": 37}, "interband_ε2": {"0.5 eV": 22, "0.75 eV": 25, "1 eV": 20, "1.25 eV": 14, "1.5 eV": 16, "2 eV": 18, "3 eV": 11, "5 eV": 8.4}, "colour_CIELAB": {"L*": 71, "a*": 8, "b*": 4, "C*": 9}, "sunlight_absorbed_by_an_opaque_piece_percent": 54, "daylight_through_a_10_nm_film_percent": 34, "width_of_hyperbolic_range_eV": 0.0, "absorption_of_a_small_sphere_in_water_um2_per_um3": {"400 to 700 nm": 15, "700 to 1350 nm": 4.7}, "mean_interband_ε2_from_800_to_2500_nm": 19}, "structure": {"cell": {"a": 7.684, "c": 4.181}, "sites": [["Sc", "3f", 0.3972, 0, 0], ["Sc", "3g", 0.7637, 0, 0.5], ["Ga", "1a", 0, 0, 0], ["Bi", "2d", "1/3", "2/3", 0.5]], "relaxed_in": "r²SCAN", "starting_structure": "a calculated one from the Alexandria database"}, "ground_state": {"method": "r²SCAN", "program": "dft", "energy_above_hull_meV_per_atom": 0, "magnetic_order": "ferromagnetic"}, "notes_on_the_results": {"notes": ["The free electrons' plasma energy is 1.54 eV (1.2 across c and 2.1 along c). The plasmon is given for light polarised along c, where the crystal conducts best. That polarisation's ε₁ first rises through zero at 0.33 eV, but with an ε₂ of 21 that is too damped to count as a plasmon. The lowest zero that is sharp, or has little loss, is the plasmon at 14.02 eV.", "Up to 8 eV, the mean ε₂ of the transitions between bands has a local peak of 21 at 1.8 eV. For light polarised along c, the ε₂ of the transitions between bands is already over 1 at 0.3 eV, the lowest energy that is looked at, so no onset is given. A clear window, in which it stays under 1 just above the plasmon, is looked for only where the plasmon lies under 5 eV.", "At 633 nm, depending on the polarisation, it reflects 52% across c and 48% along c, a contrast of 4 points.", "The absorption of a small sphere of it in water has no strong, clear peak between 0.5 and 5 eV, but rises to 58 μm² per μm³ by 5 eV. The sphere's plasmon needs ε₁ near −3.5 and a small ε₂.", "From 4.33 eV to 4.80 eV, ε₁ is negative for one polarisation and positive for another, and that is the widest of several such stretches. But to count as hyperbolic it has to be larger in size than ε₂ in both, and no such range is 0.05 eV wide. Within that stretch it comes nearest at 4.50 eV, where ε is 0.89 + 9.3i across c and −0.98 + 9.6i along c."]}, "run_times": {"this_property": ["r²SCAN single point with independent-particle optics (9 atoms, 576 k-points, 148 bands, k·p interpolation between the k-points, spin-polarised): 4.0 min on 4 vCPUs (AMD EPYC)."]}}